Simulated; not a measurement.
{"formula": "Ra2ZnMoO6", "space_group": "Fm-3m", "property": "relaxed structure and formation energy", "method": {"name": "r²SCAN", "program": "dft", "known_error": "On oxides and halides in our tests, it missed measured formation enthalpies by 0.07 eV per atom and volumes by 1% on average."}, "notes": ["A learned potential took the relaxation's first steps, and DFT finished it. No distortion of lower symmetry was looked for, except any that an order of spins or orbitals brings, so the crystal may be unstable against one.", "The values with spin–orbit coupling rest on a further run, with no atom moved. All the others leave it out.", "The hull is built from a list of measured and predicted phases of these elements, in the same method. Most of those were relaxed by a learned potential and then loosely by DFT, which in a few left the potential's cell as it was.", "In our tests the cohesive energies of 22 transition metals missed by 0.4 eV per atom on average, and a compound carries its elements' errors in proportion.", "The formation energy is relative to bcc Ra, hcp Zn, bcc Mo and O₂ molecules.", "Our list of phases has no other structure of this formula, so none was compared.", "Nearly all the compounds of Ra from which the hull is built are copies of like elements' compounds, so a missing competing phase is likelier than usual.", "Radium has no stable isotope, so this crystal is radioactive.", "The gap in r²SCAN is typically 20 to 30% too narrow, by our tests."], "structure": {"cell": {"a": 8.231}, "sites": [["Ra", "8c", 0.25, 0.25, 0.25], ["Zn", "4a", 0, 0, 0], ["Mo", "4b", 0.5, 0.5, 0.5], ["O", "24e", 0.2648, 0, 0]], "relaxed_in": "r²SCAN", "before_relaxation": {"source": "a guess, made by putting other elements into another crystal's structure, with its cell estimated from like compounds, by learned potentials and a fit to DFT's volumes", "space_group": "Fm-3m", "cell": {"a": 8.25}, "sites": [["Ra", "8c", 0.25, 0.25, 0.25], ["Zn", "4a", 0, 0, 0], ["Mo", "4b", 0.5, 0.5, 0.5], ["O", "24e", 0.263, 0, 0]]}}, "values": {"formation_energy_eV_per_atom": -2.497, "energy_above_hull_meV_per_atom": 11, "cohesive_energy_eV_per_atom": 5.2, "band_gap_eV": 2.6, "gap_is_direct": false, "least_direct_gap_eV": 2.7, "density_g_per_cm3": 8.45, "volume_Å3_per_atom": 13.94, "magnetic_order": "none", "formation_energy_with_spin_orbit_eV_per_atom": -2.496, "band_gap_with_spin_orbit_eV": 2.58, "least_direct_gap_with_spin_orbit_eV": 2.7, "dimensions_of_bonding": 3, "is_polar": false, "nearest_neighbours_Å": {"Mo–O": 1.94, "Zn–O": 2.18, "Ra–O": 2.91}, "neighbours": {"Ra": "12 O at 2.91 Å [RaO₁₂ cuboctahedron]", "Zn": "6 O at 2.18 Å [ZnO₆ octahedron]", "Mo": "6 O at 1.94 Å [MoO₆ octahedron]", "O": "1 Mo at 1.94 Å, 1 Zn at 2.18 Å (Mo–O–Zn 180°) and 4 Ra at 2.91 Å"}, "shortest_distances_of_other_pairs_Å": {"Ra–Zn": 3.56, "Ra–Mo": 3.56}, "lowest_mixture_of_other_formulas": [{"formula": "Ra3Mo2O9", "space_group": "R-3c", "share_of_atoms": 0.7, "formation_energy_eV_per_atom": -2.732, "structure_is_by_analogy": true}, {"formula": "RaZnO2", "space_group": "P3_121", "share_of_atoms": 0.2, "formation_energy_eV_per_atom": -2.16, "structure_is_by_analogy": true}, {"formula": "ZnO", "space_group": "P6_3mc", "share_of_atoms": 0.1, "formation_energy_eV_per_atom": -1.636, "structure_is_from": "the Materials Project"}], "energy_above_that_mixture_meV_per_atom": 11}, "notes_on_the_results": {"notes": ["Through its 12 O, Ra shares faces with 6 Ra, 4 Zn and 4 Mo, and corners with 12 Ra. Through its 6 O, Zn shares faces with 8 Ra, and corners with 6 Mo. Through its 6 O, Mo shares faces with 8 Ra, and corners with 6 Zn.", "The relaxed crystal is itself among the listed phases, one built by analogy with a form of Ba₂ZnMoO₆.", "No moments survive from a start with parallel spins.", "The band gap is indirect, from a point near k = (0.41, 0.41, 0.04) to X. The least direct gap lies at X. Here k is in the reciprocal axes of the conventional cell."]}, "run_times": {"relaxation_and_ground_state": ["The learned potential PET-MAD, first guess at the structure, which DFT may not use (10 atoms): 9 s on 4 vCPUs (Intel Xeon).", "r²SCAN single point, 3 runs (10 atoms): from 7 s (4×4×4 k-mesh) to 18 s (4×4×4 k-mesh, spin-polarised) on 4 vCPUs (Intel Xeon), summing to 36 s.", "r²SCAN relaxation (10 atoms, 4×4×4 k-mesh, 5 steps): 21 s on 4 vCPUs (Intel Xeon).", "r²SCAN single point with band energies, 3 runs (10 atoms, 4×4×4 k-mesh): from 8 s (bands at 17 k-points) to 13 s (bands at 34 k-points) on 4 vCPUs (Intel Xeon), summing to 31 s.", "r²SCAN+SOC single point with band energies (10 atoms, 4×4×4 k-mesh, bands at 8 k-points): 35 s on 4 vCPUs (Intel Xeon).", "Together these used 8.8 vCPU-minutes."]}}